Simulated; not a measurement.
{"formula": "La8O5N3", "space_group": "R-3m", "property": "optical response and colour of a metal", "method": {"name": "r²SCAN", "program": "dft", "known_error": "In our tests on 21 metals, its reflectance near 633 nm missed the measured one by 4 percentage points in the median, but by 19 to 28 in copper, TiN and AuAl₂, and in an earlier test by 38 in VN."}, "notes": ["The spectrum is that of independent particles, without local fields or spin–orbit coupling. The free electrons' damping isn't calculated, but taken as 0.1 eV. The transitions between bands are smeared by 0.1 eV, and their lifetimes, which would smooth peaks and dips, are left out.", "A reflectance is a flat surface's at normal incidence, and the colour is that of its mirror reflection in daylight. They and ε are means over polarisations. The film is free-standing and has that mean ε, and the sunlight is AM1.5G. The sphere is far smaller than the wavelength, and a value for a range is a mean over photon energy. The dip is the lowest clear local minimum from 390 to 750 nm, and its place is only rough.", "r²SCAN misplaces the f levels of La, so the transitions from or to them are unreliable.", "The lowest plasmon is taken as the first energy at which ε₁ rises through zero with an ε₂ under 2, or under 5 if that zero is sharp. The strongest peak of energy loss can lie far higher."], "structure": {"cell": {"a": 7.356, "c": 18.014}, "sites": [["La", "6c", 0, 0, 0.2513], ["La", "18h", 0.1653, 0.8347, 0.5847], ["O", "3a", 0, 0, 0], ["O", "3b", 0, 0, 0.5], ["O", "9d", 0.5, 0, 0.5], ["N", "9e", 0.5, 0, 0]], "relaxed_in": "r²SCAN", "starting_structure": "a guess, made by putting other elements into another crystal's structure, and relaxing or resizing it with learned potentials"}, "values": {"unscreened_plasma_energy_of_free_electrons_eV": 5.11, "least_unscreened_plasma_energy_over_polarisations_eV": 5.0, "polarisation_of_plasmon_and_onset": "none, as they are those of the mean ε", "lowest_plasmon_eV": 2.34, "interband_onset_eV": null, "width_of_clear_window_above_plasmon_eV": 0.58, "reflectance_percent": {"450 nm": 6, "550 nm": 35, "633 nm": 83, "650 nm": 87}, "permittivity_at_633_nm": {"ε1": -2.7, "ε2": 0.57}, "dip_in_reflectance": {"wavelength_nm": 490, "reflectance_percent": 2}, "interband_ε2": {"0.5 eV": 9.6, "0.75 eV": 2.7, "1 eV": 1.0, "1.25 eV": 0.43, "1.5 eV": 0.22, "2 eV": 0.27, "3 eV": 1.4, "5 eV": 2.2}, "plasmonic_quality_−ε1/ε2_at_633_nm": 4.7, "colour_CIELAB": {"L*": 70, "a*": 35, "b*": 70, "C*": 78}, "sunlight_absorbed_by_an_opaque_piece_percent": 32, "daylight_through_a_10_nm_film_percent": 92, "width_of_hyperbolic_range_eV": 0.0, "absorption_of_a_small_sphere_in_water_um2_per_um3": {"400 to 700 nm": 43, "700 to 1350 nm": 6.2}, "mean_interband_ε2_from_800_to_2500_nm": 1.9}, "ground_state": {"method": "r²SCAN", "program": "dft", "energy_above_hull_meV_per_atom": 1, "magnetic_order": "none"}, "notes_on_the_results": {"notes": ["The free electrons' plasma energy is 5.11 eV (5.2 across c and 5.0 along c). With the transitions between bands, the lowest plasmon lies at 2.34 eV, where the mean ε₁ rises through zero and ε₂, with the free electrons' part, is 0.72.", "Up to 8 eV, the mean ε₂ of the transitions between bands has local peaks of 3.5 at 3.5 eV, 5.3 at 5.5 eV and 8.6 at 7.4 eV. It is already over 1 at 0.3 eV, the lowest energy that is looked at, so no onset is given. But it falls under 1 higher up. Counting only energies below 5 eV, it stays there longest from 1.01 eV, and that stretch ends at 2.92 eV. It stays under 1 from the plasmon up to 2.92 eV, which is a clear window of 0.58 eV.", "Between 0.5 and 5 eV, a small sphere of it in water absorbs with its most prominent peak at 1.88 eV, where its cross-section for each volume is 366 μm² per μm³ and ε is −3.6 + 0.54i. The sphere's plasmon needs ε₁ near −3.5 and a small ε₂."]}, "run_times": {"this_property": ["r²SCAN single point with independent-particle optics (16 atoms, 6×6×6 k-mesh, 247 bands, k·p interpolation between the k-points): 3.1 min on 4 vCPUs (AMD EPYC)."]}}